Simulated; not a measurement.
{"formula": "C4H26B14N4O26", "space_group": "P-1", "property": "spin–orbit splittings at the band edges", "method": {"name": "r²SCAN with spin–orbit coupling", "program": "dft", "known_error": "In our tests on 11 semiconductors with no atom heavier than tellurium, r²SCAN's split-off energies were typically 5% under the measured ones (in Carrier and Wei, arXiv:cond-mat/0403409), while its gaps are usually too narrow, and its spin splittings have had only one test against measurement (Sakano et al., arXiv:1205.3005)."}, "notes": ["The bands, and so the gap, were made self-consistent with spin–orbit coupling, with no atom moved.", "The crystal has an inversion, which with time reversal keeps every level twofold, so no band's spins are split.", "Coordinates of k are in the reciprocal axes of the conventional cell.", "The remaining notes are on the crystal's structure and ground state.", "In a crystal of molecules, the gap in r²SCAN+rVV10 was typically 35 to 45% narrower than by G₀W₀ in our tests."], "structure": {"cell": {"a": 8.438, "b": 8.669, "c": 9.994, "alpha": 94.42, "beta": 97.31, "gamma": 116.62}, "sites": [["C", "2i", 0.0832, 0.2085, 0.1304], ["C", "2i", 0.1731, 0.262, 0.2794], ["H", "2i", 0.0386, 0.9167, 0.8843], ["H", "2i", 0.0334, 0.7033, 0.0198], ["H", "2i", 0.0665, 0.6553, 0.863], ["H", "2i", 0.0839, 0.2807, 0.3416], ["H", "2i", 0.0902, 0.0045, 0.3144], ["H", "2i", 0.1358, 0.4606, 0.0906], ["H", "2i", 0.1438, 0.5201, 0.5684], ["H", "2i", 0.1755, 0.1996, 0.0665], ["H", "2i", 0.2617, 0.149, 0.4314], ["H", "2i", 0.3008, 0.3817, 0.2943], ["H", "2i", 0.2959, 0.096, 0.2765], ["H", "2i", 0.2813, 0.7537, 0.6892], ["H", "2i", 0.4649, 0.2153, 0.618], ["B", "2i", 0.0313, 0.3215, 0.7462], ["B", "2i", 0.2023, 0.6464, 0.4133], ["B", "2i", 0.2777, 0.2644, 0.6855], ["B", "2i", 0.2932, 0.7976, 0.2122], ["B", "2i", 0.3526, 0.5098, 0.8525], ["B", "2i", 0.4097, 0.9759, 0.8118], ["B", "2i", 0.4665, 0.7493, 0.0446], ["O", "2i", 0.0257, 0.5998, 0.365], ["O", "2i", 0.0994, 0.2079, 0.6837], ["O", "2i", 0.1143, 0.7799, 0.187], ["O", "2i", 0.1766, 0.4651, 0.8452], ["O", "2i", 0.2526, 0.6004, 0.5339], ["O", "2i", 0.2614, 0.8191, 0.7633], ["O", "2i", 0.3141, 0.6924, 0.0978], ["O", "2i", 0.3311, 0.7357, 0.3408], ["O", "2i", 0.3312, 0.1721, 0.6015], ["O", "2i", 0.3879, 0.0887, 0.9053], ["O", "2i", 0.4077, 0.4146, 0.77], ["O", "2i", 0.4288, 0.982, 0.2259], ["O", "2i", 0.4871, 0.6532, 0.9383], ["N", "2i", 0.0275, 0.3379, 0.0839], ["N", "2i", 0.2084, 0.1209, 0.3271]], "relaxed_in": "r²SCAN+rVV10", "starting_structure": "a measured one from the Crystallography Open Database"}, "values": {"r²SCAN_gap_without_the_coupling_eV": 6.44, "r²SCAN_gap_with_the_coupling_eV": 6.44, "valence_top_at": "near k = (−0.33, 0.33, 0.33)", "conduction_bottom_at": "Γ", "valence_spin_splitting_meV": 0, "valence_spin_splitting_coefficient_α_eV_Å": 0, "conduction_spin_splitting_meV": 0, "conduction_spin_splitting_coefficient_α_eV_Å": 0}, "ground_state": {"method": "r²SCAN+rVV10", "program": "dft", "energy_above_hull_meV_per_atom": 33, "magnetic_order": "none"}, "notes_on_the_results": {"notes": ["Without the coupling, neither edge is a threefold level that lies clear of the other bands, so no split-off energy is given."]}, "run_times": {"this_property": ["r²SCAN single point, 2 runs (74 atoms): 19 s (18 k-points) and 30 s (75 k-points) on 16 vCPUs (Intel Xeon).", "r²SCAN single point with band energies, 2 runs (74 atoms, 18 k-points): 31 s (bands at 22 k-points) and 63 s (bands at 96 k-points) on 16 vCPUs (Intel Xeon).", "r²SCAN+SOC single point with band energies (74 atoms, 18 k-points, with a search for the band edges over many further k-points): 79 s on 16 vCPUs (Intel Xeon).", "Together these used 59 vCPU-minutes."]}}